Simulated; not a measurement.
{"formula": "Cm2S3", "space_group": "Pnma", "property": "relaxed structure and formation energy", "method": {"name": "r²SCAN", "program": "dft", "known_error": "On compounds of Pa to Cm in our tests, with or without rVV10, it missed over 50 measured formation enthalpies by 0.07 to 0.08 eV per atom and 147 volumes by 2.2% on average."}, "notes": ["DFT took every step of the relaxation. No distortion of lower symmetry was looked for, except any that an order of spins or orbitals brings, so the crystal may be unstable against one.", "The values with spin–orbit coupling rest on a further run, with no atom moved and the spins started along c. All the others leave it out. With Pa to Cm we haven't tested the coupling's effect on the formation energy against measurement, and it can differ much between functionals and between programs.", "The hull is built from a list of measured and predicted phases of these elements, in the same method. Most of those were relaxed by a learned potential and then loosely by DFT, which in a few left the potential's cell as it was.", "In our tests the cohesive energies of Th to Cm missed by up to 1 eV per atom.", "The density takes Cm's mass number as 247.", "A label such as Cm1 counts that element's sites, in the structure's order.", "Nearly all the compounds of Cm from which the hull is built are copies of like elements' compounds, so a missing competing phase is likelier than usual.", "Curium has no stable isotope, so this crystal is radioactive.", "With spin–orbit coupling a gap in r²SCAN is usually too narrow, so it needn't be nearer the real one than the gap without.", "r²SCAN can choose the wrong magnetic order, or give one to a crystal that really has none."], "structure": {"cell": {"a": 10.853, "b": 3.968, "c": 10.662}, "sites": [["Cm", "4c", 0.0094, 0.25, 0.186], ["Cm", "4c", 0.1912, 0.25, 0.5055], ["S", "4c", 0.1196, 0.25, 0.9442], ["S", "4c", 0.2726, 0.25, 0.197], ["S", "4c", 0.4536, 0.25, 0.873]], "relaxed_in": "r²SCAN", "before_relaxation": {"source": "a guess, made by putting other elements into another crystal's structure, with its cell estimated from like compounds, by learned potentials and a fit to DFT's volumes", "space_group": "Pnma", "cell": {"a": 10.825, "b": 3.968, "c": 10.559}, "sites": [["Cm", "4c", 0.004, 0.25, 0.189], ["Cm", "4c", 0.1916, 0.25, 0.5075], ["S", "4c", 0.1198, 0.25, 0.9468], ["S", "4c", 0.2672, 0.25, 0.2015], ["S", "4c", 0.4512, 0.25, 0.8727]]}}, "values": {"formation_energy_eV_per_atom": -2.266, "energy_above_hull_meV_per_atom": 0, "cohesive_energy_eV_per_atom": 5.55, "band_gap_eV": 0.93, "gap_is_direct": true, "least_direct_gap_eV": 0.93, "density_g_per_cm3": 8.54, "volume_Å3_per_atom": 22.96, "magnetic_order": "antiferromagnetic", "kind_of_order_is_decided_in_this_method": true, "net_moment_μB_per_formula_unit": 0.0, "formation_energy_with_spin_orbit_eV_per_atom": -2.242, "band_gap_with_spin_orbit_eV": 0.83, "dimensions_of_bonding": 3, "is_polar": false, "nearest_neighbours_Å": {"Cm–S": 2.8}, "neighbours": {"Cm1": "7 S (2 at 2.80, 3 at 2.84 and 2 at 2.86 Å)", "Cm2": "8 S (7 at 2.87 to 2.93 and 1 at 3.41 Å)", "S1": "5 Cm (2 at 2.80, 1 at 2.84 and 2 at 2.93 Å)", "S2": "5 Cm (2 at 2.86, 2 at 2.87 and 1 at 3.41 Å)", "S3": "5 Cm (2 at 2.84, 1 at 2.89 and 2 at 2.90 Å)"}, "shortest_distances_of_other_pairs_Å": {"Cm–Cm": 3.94}, "lowest_mixture_of_other_formulas": [{"formula": "Cm15S22", "space_group": "C2/m", "share_of_atoms": 0.911, "formation_energy_eV_per_atom": -2.241, "structure_is_by_analogy": true}, {"formula": "Cm10S19", "space_group": "P4_2/n", "share_of_atoms": 0.089, "formation_energy_eV_per_atom": -1.977, "structure_is_by_analogy": true}], "energy_above_that_mixture_meV_per_atom": -49}, "notes_on_the_results": {"notes": ["Through its 7 S, Cm1 shares faces with 2 Cm, edges with 8 Cm, and corners with 6 Cm. Through its 8 S, Cm2 shares faces with 4 Cm, edges with 6 Cm, and corners with 8 Cm.", "The formation energy is relative to antiferromagnetic distorted double hcp Cm and orthorhombic S₈.", "The relaxed crystal is itself among the listed phases, one built by analogy with a form of Np₂S₃.", "The band gap is direct, at Γ.", "At its size, the gap in r²SCAN is typically 20 to 40% too narrow, by our tests, and can be under half the real one."]}, "run_times": {"relaxation_and_ground_state": ["r²SCAN single point, 11 runs (20 atoms, spin-polarised): from 1.7 min (24 k-points) to 4.2 min (40 k-points, light settings) on 4 vCPUs (Intel Xeon), summing to 34 min.", "r²SCAN single point, 43 runs (spin-polarised): from 23 s (20 atoms, 48 k-points, light settings) to 98 s (20 atoms, 40 k-points, light settings) on 16 vCPUs, summing to 45 min.", "r²SCAN relaxation (20 atoms, 40 k-points, spin-polarised, 6 steps): 3.0 min on 16 vCPUs (Intel Xeon).", "r²SCAN single point with band energies, 3 runs (20 atoms, spin-polarised): from 74 s (32 k-points, bands at 13 k-points) to 3.7 min (90 k-points, bands at 87 k-points) on 16 vCPUs (Intel Xeon), summing to 6.6 min.", "r²SCAN+SOC single point with band energies, 2 runs (20 atoms, 32 k-points): 12 min (bands at 13 k-points) and 31 min (with a search for the band edges over many further k-points) on 16 vCPUs (Intel Xeon).", "Together these used 28 vCPU-hours."]}}